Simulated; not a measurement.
{"series": "The resistivity of C in place of an atom in conductors for wiring (those whose own defects typically add over 60 µΩ·cm per at.%)", "what_changes": "the conductor, and the site in a compound", "about": "These values are gathered from the members' own records, and the series may have further members that aren't given here. A pair of members is compared in the methods that have both. The methods disagree on it if two put it in opposite orders, each by more than any stated margin, and it's otherwise too close to tell if one is within that margin. Signs are counted likewise. A percentage is null where the mean size is within the margin. Agreement between methods doesn't show that they're right.", "quantities": [{"quantity": "the added resistivity in the dilute limit, in µΩ·cm per at.%, as a mean over directions", "methods_and_checks": ["The cold residual resistivity of a lone relaxed defect, by plane-wave PAW DFT, with no spin–orbit coupling. This method passed its lab check on elemental metals. The main method differed from the measured residual resistivities of 67 solutes and vacancies, in 12 elemental metals, by 30% on average, where our limit for passing is 35%. The 6 vacancies were off by a factor of 1.6 on average (5 too high), and the 12 solutes in cobalt by a factor of 1.6 on average (11 too low). The worst was a magnetic solute, too low by a factor of 4.9 in r²SCAN, but within a quarter in three other functionals. The main method differed from 6 less certain values, among them Ru's only two, by a factor of 2.3 on average. We found no measurement for Rh, Ir or a compound."], "members": [{"member": "CoSi: C bound to a vacancy on the Co site", "note": "Its final runs have a smearing of 0.03 eV, in place of our usual 0.1, unless this note says otherwise. Defects add very much in this crystal, as they do in semimetals. The value is only the slope at vanishing concentration, with the pure, cold crystal's Fermi level. A whole at.% would shift and blur the bands, and may add far less, as it may at room temperature. In r²SCAN, PBEsol, RPBE and LAK the program warns that the defect's disturbance fills the supercell.", "r²SCAN": 1930.0, "PBEsol": 1580.0, "RPBE": 1560.0, "LAK": 2390.0}, {"member": "CoSi: C on the Si site", "note": "Its final runs have a smearing of 0.03 eV, in place of our usual 0.1, unless this note says otherwise. Defects add very much in this crystal, as they do in semimetals. The value is only the slope at vanishing concentration, with the pure, cold crystal's Fermi level. A whole at.% would shift and blur the bands, and may add far less, as it may at room temperature. The small cell's value is 23% lower, so the large one's may not have converged.", "r²SCAN": 85.3, "PBEsol": 75.9, "RPBE": 79.6, "LAK": 95.3}, {"member": "RhSi: C begun on the Rh site, with a host atom displaced", "note": "Defects add very much in this crystal, as they do in semimetals. The value is only the slope at vanishing concentration, with the pure, cold crystal's Fermi level. A whole at.% would shift and blur the bands, and may add far less, as it may at room temperature. A host atom has moved 1.38 Å from its site, so the name says only how the defect began, and the method is less reliable for it.", "r²SCAN": 279.0, "PBEsol": 275.0, "RPBE": 293.0, "LAK": 294.0}, {"member": "RhSi: C on the Si site", "note": "Defects add very much in this crystal, as they do in semimetals. The value is only the slope at vanishing concentration, with the pure, cold crystal's Fermi level. A whole at.% would shift and blur the bands, and may add far less, as it may at room temperature.", "r²SCAN": 70.0, "PBEsol": 66.7, "RPBE": 73.6, "LAK": 75.3}, {"member": "TiSi: C bound to a vacancy on the Ti site", "note": "Defects add very much in this crystal, as they do in semimetals. The value is only the slope at vanishing concentration, with the pure, cold crystal's Fermi level. A whole at.% would shift and blur the bands, and may add far less, as it may at room temperature. In r²SCAN it's only metastable, since the same atoms are 0.27 eV lower as a pair: C in a hole 2.9 Å from a vacancy on the Ti site.", "r²SCAN": 87.8, "PBEsol": 83.4, "RPBE": 86.1, "LAK": 88.4}, {"member": "TiSi: C on the Si site", "note": "Defects add very much in this crystal, as they do in semimetals. The value is only the slope at vanishing concentration, with the pure, cold crystal's Fermi level. A whole at.% would shift and blur the bands, and may add far less, as it may at room temperature.", "r²SCAN": 7.54, "PBEsol": 7.34, "RPBE": 7.43, "LAK": 7.68}, {"member": "VSi2: C off the middle of the V site", "note": "Defects add very much in this crystal, as they do in semimetals. The value is only the slope at vanishing concentration, with the pure, cold crystal's Fermi level. A whole at.% would shift and blur the bands, and may add far less, as it may at room temperature. In r²SCAN it's only metastable, since the same atoms are 0.94 eV lower as a pair: C in a hole 2.5 Å from a vacancy on the V site.", "r²SCAN": 70.4, "PBEsol": 62.8, "RPBE": 65.0, "LAK": 74.5}, {"member": "VSi2: C on the Si site", "note": "Defects add very much in this crystal, as they do in semimetals. The value is only the slope at vanishing concentration, with the pure, cold crystal's Fermi level. A whole at.% would shift and blur the bands, and may add far less, as it may at room temperature.", "r²SCAN": 15.9, "PBEsol": 14.0, "RPBE": 14.0, "LAK": 16.0}, {"member": "WSi2: C bound to a vacancy on the W site", "note": "Defects add very much in this crystal, as they do in semimetals. The value is only the slope at vanishing concentration, with the pure, cold crystal's Fermi level. A whole at.% would shift and blur the bands, and may add far less, as it may at room temperature. Its r²SCAN energy of formation is about 0.3 eV lower than in the small cell, and so may not have converged. In LAK the program warns that the defect's disturbance fills the supercell.", "r²SCAN": 149.0, "PBEsol": 145.0, "RPBE": 148.0, "LAK": 153.0}, {"member": "WSi2: C on the Si site", "note": "Defects add very much in this crystal, as they do in semimetals. The value is only the slope at vanishing concentration, with the pure, cold crystal's Fermi level. A whole at.% would shift and blur the bands, and may add far less, as it may at room temperature.", "r²SCAN": 6.75, "PBEsol": 6.39, "RPBE": 6.53, "LAK": 7.34}, {"member": "Al3Ta: C beside a vacancy on the Ta site", "note": "Defects add very much in this crystal, as they do in semimetals. The value is only the slope at vanishing concentration, with the pure, cold crystal's Fermi level. A whole at.% would shift and blur the bands, and may add far less, as it may at room temperature. A host atom has moved 0.69 Å from its site, so the name says only how the defect began, and the method is less reliable for it. Spin–orbit coupling, which these values lack, raises the small cell's by 79%. Another form lies within 0.04 eV, and may be the real one.", "r²SCAN": 173.0, "PBEsol": 161.0, "RPBE": 170.0, "LAK": 174.0}, {"member": "Al3Ta: C bound to a vacancy on the Al site 2b", "note": "Defects add very much in this crystal, as they do in semimetals. The value is only the slope at vanishing concentration, with the pure, cold crystal's Fermi level. A whole at.% would shift and blur the bands, and may add far less, as it may at room temperature. Spin–orbit coupling, which these values lack, raises the small cell's by 99%.", "r²SCAN": 37.5, "PBEsol": 34.1, "RPBE": 33.0, "LAK": 35.3}, {"member": "Al3Ta: C bound to a vacancy on the Al site 4d", "note": "Defects add very much in this crystal, as they do in semimetals. The value is only the slope at vanishing concentration, with the pure, cold crystal's Fermi level. A whole at.% would shift and blur the bands, and may add far less, as it may at room temperature. Spin–orbit coupling, which these values lack, raises the small cell's by 79%.", "r²SCAN": 90.2, "PBEsol": 86.4, "RPBE": 87.8, "LAK": 90.1}, {"member": "Al3V: C beside a vacancy on the V site", "note": "Its final runs have a smearing of 0.03 eV, in place of our usual 0.1, unless this note says otherwise. Defects add very much in this crystal, as they do in semimetals. The value is only the slope at vanishing concentration, with the pure, cold crystal's Fermi level. A whole at.% would shift and blur the bands, and may add far less, as it may at room temperature. The small cell's value is 17% lower, so the large one's may not have converged. In r²SCAN it lies 0.6 eV above two separate defects, C between the sites and a vacancy on the V site, so it's probably only metastable against parting into those.", "r²SCAN": 731.0, "PBEsol": 392.0, "RPBE": 460.0, "LAK": 840.0}, {"member": "Al3V: C bound to a vacancy on the Al site 2b", "note": "Its final runs have a smearing of 0.03 eV, in place of our usual 0.1, unless this note says otherwise. Defects add very much in this crystal, as they do in semimetals. The value is only the slope at vanishing concentration, with the pure, cold crystal's Fermi level. A whole at.% would shift and blur the bands, and may add far less, as it may at room temperature. In LAK the sum over the host's states may be over 5% off, by the program's own estimate.", "r²SCAN": 90.5, "PBEsol": 61.2, "RPBE": 72.0, "LAK": 96.7}, {"member": "Al3V: C bound to a vacancy on the Al site 4d", "note": "Its final runs have a smearing of 0.03 eV, in place of our usual 0.1, unless this note says otherwise. Defects add very much in this crystal, as they do in semimetals. The value is only the slope at vanishing concentration, with the pure, cold crystal's Fermi level. A whole at.% would shift and blur the bands, and may add far less, as it may at room temperature.", "r²SCAN": 127.0, "PBEsol": 88.7, "RPBE": 105.0, "LAK": 158.0}, {"member": "Al5W: C begun on the W site, with a host atom displaced", "note": "Defects add very much in this crystal, as they do in semimetals. The value is only the slope at vanishing concentration, with the pure, cold crystal's Fermi level. A whole at.% would shift and blur the bands, and may add far less, as it may at room temperature. A host atom has moved 2.68 Å from its site, so the name says only how the defect began, and the method is less reliable for it.", "r²SCAN": 88.4, "PBEsol": 91.2, "RPBE": 92.8, "LAK": 86.9}, {"member": "Al5W: C bound to a vacancy on the Al site 2b", "note": "Defects add very much in this crystal, as they do in semimetals. The value is only the slope at vanishing concentration, with the pure, cold crystal's Fermi level. A whole at.% would shift and blur the bands, and may add far less, as it may at room temperature.", "r²SCAN": 35.9, "PBEsol": 35.5, "RPBE": 36.1, "LAK": 36.9}, {"member": "Al5W: C bound to a vacancy on the Al site 2d", "note": "Defects add very much in this crystal, as they do in semimetals. The value is only the slope at vanishing concentration, with the pure, cold crystal's Fermi level. A whole at.% would shift and blur the bands, and may add far less, as it may at room temperature.", "r²SCAN": 50.7, "PBEsol": 50.6, "RPBE": 51.2, "LAK": 50.2}, {"member": "Al5W: C bound to a vacancy on the Al site 6g", "note": "Defects add very much in this crystal, as they do in semimetals. The value is only the slope at vanishing concentration, with the pure, cold crystal's Fermi level. A whole at.% would shift and blur the bands, and may add far less, as it may at room temperature.", "r²SCAN": 51.3, "PBEsol": 51.5, "RPBE": 51.9, "LAK": 50.6}, {"member": "Al6Re: C begun on the Al site 8e, with a host atom displaced", "note": "Defects add very much in this crystal, as they do in semimetals. The value is only the slope at vanishing concentration, with the pure, cold crystal's Fermi level. A whole at.% would shift and blur the bands, and may add far less, as it may at room temperature. A host atom has moved 2.62 Å from its site, so the name says only how the defect began, and the method is less reliable for it. Another form lies within 0.04 eV, and may be the real one.", "r²SCAN": 98.6, "PBEsol": 99.0, "RPBE": 101.0, "LAK": 98.4}, {"member": "Al6Re: C bound to a vacancy on the Al site 8f", "note": "Defects add very much in this crystal, as they do in semimetals. The value is only the slope at vanishing concentration, with the pure, cold crystal's Fermi level. A whole at.% would shift and blur the bands, and may add far less, as it may at room temperature.", "r²SCAN": 113.0, "PBEsol": 117.0, "RPBE": 122.0, "LAK": 114.0}, {"member": "Al6Re: C bound to a vacancy on the Al site 8g", "note": "Defects add very much in this crystal, as they do in semimetals. The value is only the slope at vanishing concentration, with the pure, cold crystal's Fermi level. A whole at.% would shift and blur the bands, and may add far less, as it may at room temperature.", "r²SCAN": 84.4, "PBEsol": 83.9, "RPBE": 84.5, "LAK": 83.7}, {"member": "Al6Re: C bound to a vacancy on the Re site", "note": "Defects add very much in this crystal, as they do in semimetals. The value is only the slope at vanishing concentration, with the pure, cold crystal's Fermi level. A whole at.% would shift and blur the bands, and may add far less, as it may at room temperature. A host atom has moved 0.82 Å from its site, so the name says only how the defect began, and the method is less reliable for it. Even the large cell's outer half moves by 0.05 Å (rms), where under 0.01 is usual, so the defect's resistivity and energy may depend on the cell.", "r²SCAN": 180.0, "PBEsol": 182.0, "RPBE": 189.0, "LAK": 183.0}, {"member": "Al8Mo3: C bound to a vacancy on the Al site 4i (number 1)", "note": "Its final runs have a smearing of 0.03 eV, in place of our usual 0.1, unless this note says otherwise. Defects add very much in this crystal, as they do in semimetals. The value is only the slope at vanishing concentration, with the pure, cold crystal's Fermi level. A whole at.% would shift and blur the bands, and may add far less, as it may at room temperature. The small cell's value is 20% lower, so the large one's may not have converged. In r²SCAN, PBEsol, RPBE and LAK the program warns that the defect's disturbance fills the supercell.", "r²SCAN": 1430.0, "PBEsol": 1790.0, "RPBE": 1730.0, "LAK": 1270.0}, {"member": "Al8Mo3: C bound to a vacancy on the Al site 4i (number 2)", "note": "Its final runs have a smearing of 0.03 eV, in place of our usual 0.1, unless this note says otherwise. Defects add very much in this crystal, as they do in semimetals. The value is only the slope at vanishing concentration, with the pure, cold crystal's Fermi level. A whole at.% would shift and blur the bands, and may add far less, as it may at room temperature. The small cell's value is 30% lower, so the large one's may not have converged. In r²SCAN, PBEsol, RPBE and LAK the program warns that the defect's disturbance fills the supercell.", "r²SCAN": 1580.0, "PBEsol": 1670.0, "RPBE": 1720.0, "LAK": 1550.0}, {"member": "Al8Mo3: C bound to a vacancy on the Al site 4i (number 3)", "r²SCAN": 1770.0, "PBEsol": 4670.0, "RPBE": 4450.0}, {"member": "Al8Mo3: C bound to a vacancy on the Al site 4i (number 4)", "note": "Its final runs have a smearing of 0.03 eV, in place of our usual 0.1, unless this note says otherwise. Defects add very much in this crystal, as they do in semimetals. The value is only the slope at vanishing concentration, with the pure, cold crystal's Fermi level. A whole at.% would shift and blur the bands, and may add far less, as it may at room temperature. In r²SCAN, PBEsol, RPBE and LAK the program warns that the defect's disturbance fills the supercell.", "r²SCAN": 6630.0, "PBEsol": 5770.0, "RPBE": 6500.0, "LAK": 8070.0}, {"member": "Al8Mo3: C in a hole 2.1 Å from a vacancy on the Mo site 4i", "note": "Its final runs have a smearing of 0.03 eV, in place of our usual 0.1, unless this note says otherwise. Defects add very much in this crystal, as they do in semimetals. The value is only the slope at vanishing concentration, with the pure, cold crystal's Fermi level. A whole at.% would shift and blur the bands, and may add far less, as it may at room temperature. The small cell's value is 66% lower, so the large one's may not have converged. In r²SCAN, PBEsol, RPBE and LAK the program warns that the defect's disturbance fills the supercell.", "r²SCAN": 11000.0, "PBEsol": 10700.0, "RPBE": 11400.0, "LAK": 12500.0}, {"member": "Al8Mo3: C off the middle of the Mo site 2a", "note": "Its final runs have a smearing of 0.03 eV, in place of our usual 0.1, unless this note says otherwise. Defects add very much in this crystal, as they do in semimetals. The value is only the slope at vanishing concentration, with the pure, cold crystal's Fermi level. A whole at.% would shift and blur the bands, and may add far less, as it may at room temperature. In r²SCAN it lies 0.5 eV above two separate defects, C between the sites and a vacancy on the Mo site 2a, so it's probably only metastable against parting into those. Another form lies within 0.04 eV, and may be the real one. In r²SCAN, PBEsol, RPBE and LAK the program warns that the defect's disturbance fills the supercell.", "r²SCAN": 4880.0, "PBEsol": 5310.0, "RPBE": 5410.0, "LAK": 4600.0}, {"member": "FeSi2 (α phase, with no vacancies): C bound to a vacancy on the Fe site"}, {"member": "FeSi2 (α phase, with no vacancies): C bound to a vacancy on the Si site"}, {"member": "HfSi: C bound to a vacancy on the Hf site", "note": "Defects add very much in this crystal, as they do in semimetals. The value is only the slope at vanishing concentration, with the pure, cold crystal's Fermi level. A whole at.% would shift and blur the bands, and may add far less, as it may at room temperature. Spin–orbit coupling, which these values lack, raises the small cell's by 46%. ", "r²SCAN": 136.0, "PBEsol": 128.0, "RPBE": 133.0, "LAK": 140.0}, {"member": "HfSi: C on the Si site", "note": "Defects add very much in this crystal, as they do in semimetals. The value is only the slope at vanishing concentration, with the pure, cold crystal's Fermi level. A whole at.% would shift and blur the bands, and may add far less, as it may at room temperature. Spin–orbit coupling, which these values lack, raises the small cell's by 35%.", "r²SCAN": 15.5, "PBEsol": 14.8, "RPBE": 17.1, "LAK": 17.6}, {"member": "PtAl: C bound to a vacancy on the Al site", "note": "Defects add very much in this crystal, as they do in semimetals. The value is only the slope at vanishing concentration, with the pure, cold crystal's Fermi level. A whole at.% would shift and blur the bands, and may add far less, as it may at room temperature. Spin–orbit coupling, which these values lack, raises the small cell's by 42%.", "r²SCAN": 47.6, "PBEsol": 45.0, "RPBE": 56.6, "LAK": 51.6}, {"member": "PtAl: C bound to a vacancy on the Pt site", "note": "Defects add very much in this crystal, as they do in semimetals. The value is only the slope at vanishing concentration, with the pure, cold crystal's Fermi level. A whole at.% would shift and blur the bands, and may add far less, as it may at room temperature.", "r²SCAN": 159.0, "PBEsol": 159.0, "RPBE": 121.0, "LAK": 165.0}, {"member": "RhSi (B20): C bound to a vacancy on the Si site", "note": "Defects add very much in this crystal, as they do in semimetals. The value is only the slope at vanishing concentration, with the pure, cold crystal's Fermi level. A whole at.% would shift and blur the bands, and may add far less, as it may at room temperature.", "r²SCAN": 95.6, "PBEsol": 89.0, "RPBE": 101.0, "LAK": 101.0}, {"member": "RhSi (B20): C in a hole 2.2 Å from a vacancy on the Rh site", "note": "Defects add very much in this crystal, as they do in semimetals. The value is only the slope at vanishing concentration, with the pure, cold crystal's Fermi level. A whole at.% would shift and blur the bands, and may add far less, as it may at room temperature.", "r²SCAN": 633.0, "PBEsol": 616.0, "RPBE": 561.0, "LAK": 626.0}, {"member": "Ti3Al: C in a hole 2.0 Å from a vacancy on the Ti site"}, {"member": "Ti5Si3: C beside a vacancy on the Ti site 4d", "note": "Defects add very much in this crystal, as they do in semimetals. The value is only the slope at vanishing concentration, with the pure, cold crystal's Fermi level. A whole at.% would shift and blur the bands, and may add far less, as it may at room temperature. In r²SCAN it's only metastable, since the same atoms are 0.67 eV lower as a pair: C on one of Si's sites, near Si on the Ti site 4d.", "r²SCAN": 122.0, "PBEsol": 116.0, "RPBE": 122.0, "LAK": 125.0}, {"member": "Ti5Si3: C beside a vacancy on the Ti site 6g", "note": "Defects add very much in this crystal, as they do in semimetals. The value is only the slope at vanishing concentration, with the pure, cold crystal's Fermi level. A whole at.% would shift and blur the bands, and may add far less, as it may at room temperature. In r²SCAN it lies 0.7 eV above two separate defects, C between the sites and a vacancy on the Ti site 6g, so it's probably only metastable against parting into those.", "r²SCAN": 101.0, "PBEsol": 97.5, "RPBE": 101.0, "LAK": 104.0}, {"member": "Ti5Si3: C on the Si site", "note": "Defects add very much in this crystal, as they do in semimetals. The value is only the slope at vanishing concentration, with the pure, cold crystal's Fermi level. A whole at.% would shift and blur the bands, and may add far less, as it may at room temperature. In r²SCAN it's only metastable, since the same atoms are 0.17 eV lower as a pair: C in a hole 3.1 Å from a vacancy on the Si site.", "r²SCAN": 18.7, "PBEsol": 18.0, "RPBE": 18.3, "LAK": 19.1}]}]}